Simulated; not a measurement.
{"formula": "KTiSn2Cl8", "space_group": "P2/m", "property": "relaxed structure and formation energy", "method": {"name": "r²SCAN+U+rVV10 (U = 1.4 eV on Ti)", "program": "dft", "known_error": "On oxides and halides with a U in our tests, it missed measured formation enthalpies by 0.03 eV per atom and volumes by 2% on average. Its competing phases and elements may have used any of our builds. Put on one zero, their energies agreed within 0.13 meV per atom in nine of ten, but about one magnetic run in fifty ended in another state."}, "notes": ["A learned potential took the relaxation's first steps, and DFT finished it. No distortion of lower symmetry was looked for, except any that an order of spins or orbitals brings, so the crystal may be unstable against one.", "The values with spin–orbit coupling rest on a further run, with no atom moved and the spins started along c. All the others leave it out.", "The hull is built from a list of measured and predicted phases of these elements, in the same method. Most of those were relaxed by a learned potential and then loosely by DFT, which in a few left the potential's cell as it was.", "The energies of the metals with a U, and of O₂, F₂ and Cl₂, each have a shift that is fitted to measured formation enthalpies.", "A label such as Cl1 counts that element's sites, in the structure's order.", "The formation energy is relative to bcc K, Ti's fitted energy, grey Sn and Cl₂'s fitted energy.", "Our list of phases has no other structure of this formula, so none was compared.", "Its gap is called direct or indirect in the zone of the magnetic cell, which is twice as large as the crystal's primitive cell and folds its bands.", "In our tests on five chlorides and bromides, the gap in r²SCAN with a U was up to 1.5 eV too narrow.", "r²SCAN+U+rVV10 can choose the wrong magnetic order, or give one to a crystal that really has none.", "A U can give moments to a compound with one d electron that really has none, as it does the metal SrVO₃, and VO₂, whose ions really pair."], "caution": "Some of these results are doubtful; see the notes after them.", "values": {"formation_energy_eV_per_atom": -1.525, "energy_above_hull_meV_per_atom": 71, "band_gap_eV": 1.69, "gap_is_direct": false, "least_direct_gap_eV": 1.72, "density_g_per_cm3": 2.96, "volume_Å3_per_atom": 28.45, "magnetic_order": "antiferromagnetic", "kind_of_order_is_decided_in_this_method": true, "net_moment_μB_per_formula_unit": 0.0, "formation_energy_with_spin_orbit_eV_per_atom": -1.519, "band_gap_with_spin_orbit_eV": 1.68, "dimensions_of_bonding": 3, "is_polar": false, "nearest_neighbours_Å": {"Ti–Cl": 2.4, "Sn–Cl": 2.71, "K–Cl": 2.97}, "neighbours": {"K": "6 Cl (4 at 2.97 and 2 at 3.06 Å) [KCl₆ octahedron, angles 73 to 107°]", "Ti": "6 Cl (2 at 2.40 and 4 at 2.47 Å) [TiCl₆ octahedron]", "Sn": "6 Cl (2 at 2.71, 2 at 2.82 and 2 at 3.08 Å) [SnCl₆ octahedron, uneven bonds, angles 77 to 99°]", "Cl1": "2 Sn at 2.71 Å (103° apart) and 1 K at 3.06 Å", "Cl2": "1 Ti at 2.40 Å and 2 Sn at 3.08 Å", "Cl3": "1 Ti at 2.47 Å, 1 Sn at 2.82 Å and 1 K at 2.97 Å"}, "lowest_mixture_of_other_formulas": [{"formula": "KSn2Cl5", "space_group": "I4/mcm", "share_of_atoms": 0.667, "formation_energy_eV_per_atom": -1.444, "structure_is_from": "the Materials Project"}, {"formula": "TiCl3", "space_group": "P-1", "share_of_atoms": 0.333, "formation_energy_eV_per_atom": -1.898, "structure_is_from": "the Materials Project"}], "energy_above_that_mixture_meV_per_atom": 71}, "structure": {"cell": {"a": 6.3, "b": 8.26, "c": 6.564, "beta": 92.14}, "sites": [["K", "1a", 0, 0, 0], ["Ti", "1b", 0, 0.5, 0], ["Sn", "2l", 0.5, 0.2575, 0.5], ["Cl", "2m", 0.2717, 0, 0.6238], ["Cl", "2n", 0.1976, 0.5, 0.6945], ["Cl", "4o", 0.2427, 0.2897, 0.1421]], "relaxed_in": "r²SCAN+U+rVV10 (U = 1.4 eV on Ti)", "before_relaxation": {"source": "a calculated one from the Alexandria database", "space_group": "P2/m", "cell": {"a": 6.391, "b": 8.493, "c": 6.659, "beta": 92.11}, "sites": [["K", "1a", 0, 0, 0], ["Ti", "1b", 0, 0.5, 0], ["Sn", "2l", 0.5, 0.257, 0.5], ["Cl", "2m", 0.2827, 0, 0.6339], ["Cl", "2n", 0.2194, 0.5, 0.7088], ["Cl", "4o", 0.2238, 0.295, 0.1546]]}}, "notes_on_the_results": {"notes": ["The lowest orders that were compared lie within 1 meV per magnetic atom of each other, so in this method the crystal would order only below about 10 K, if at all, unless other pairs of spins couple more strongly.", "Through its 6 Cl, Ti shares corners with 8 Sn. Through its 6 Cl, Sn shares edges with 2 Sn, and corners with 4 Ti. That count leaves out K.", "Occupations of the d shells' natural orbitals, out of 1 for each spin, with U = 1.4 eV on Ti: Ti, majority 0.99, 0.28, 0.21, 0.11 × 2 and minority 0.24, 0.20, 0.09 × 2, 0.06.", "The electrons with a U may settle in several states, and this is the lowest that a search found in this cell."]}, "run_times": {"relaxation_and_ground_state": ["The learned potential PET-MAD, first guess at the structure, which DFT may not use (12 atoms): 17 s on 4 vCPUs (AMD EPYC).", "r²SCAN+U+rVV10 single point, 6 runs (12 atoms): from 13 s (24 k-points, light settings) to 54 s (36 k-points, spin-polarised) on 4 vCPUs (Intel Xeon), summing to 3.5 min.", "r²SCAN+U+rVV10 single point, 11 runs (spin-polarised): from 6 s (24 atoms, 12 k-points, light settings) to 59 s (24 atoms, 54 k-points) on 16 vCPUs, summing to 3.9 min.", "r²SCAN+U+rVV10 search for the lowest filling of the orbitals, 2 runs (spin-polarised, light settings): 3.8 min (12 atoms, 8 k-points) and 5.5 min (24 atoms, 5 k-points) on 4 vCPUs (Intel Xeon).", "r²SCAN+U+rVV10 relaxation (12 atoms, 36 k-points, spin-polarised, 7 steps): 33 s on 16 vCPUs (Intel Xeon).", "r²SCAN+U+rVV10 single point with band energies, 3 runs (24 atoms, spin-polarised): from 17 s (54 k-points, bands at 34 k-points) to 34 s (12 k-points, bands at 12 k-points) on 16 vCPUs, summing to 70 s.", "r²SCAN+U+rVV10+SOC single point with band energies (24 atoms, 12 k-points, bands at 12 k-points): 46 s on 16 vCPUs (Intel Xeon).", "Together these used 2.6 vCPU-hours."]}}